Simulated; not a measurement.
{"formula": "Ag2CrTi2S6", "space_group": "C2/m", "property": "band gap", "method": {"name": "HSE06, without phonons or spin–orbit coupling", "program": "dft", "known_error": "In our tests on 44 magnetic insulators of 3d metals, HSE06 missed the measured gap, mostly an edge of absorption, by 0.7 eV on average, and was usually too wide."}, "notes": ["Whether the gap is direct is judged in the zone of the magnetic cell, which is twice as large as the crystal's primitive cell and folds its bands.", "HSE06 can open a false gap in a magnetic chalcogenide, pnictide or intermetallic compound of V, Cr, Fe, Co or Ni that is really a metal, or make a real gap far too wide: in one of our tests three times the measured one.", "The remaining notes are on the crystal's structure and ground state.", "r²SCAN can choose the wrong magnetic order, or give one to a crystal that really has none."], "caution": "The crystal's structure or ground state is in some doubt; see the notes after the results.", "structure": {"cell": {"a": 5.996, "b": 10.659, "c": 8.139, "beta": 125.48}, "sites": [["Ag", "4g", 0, 0.1456, 0], ["Cr", "2c", 0, 0, 0.5], ["Ti", "4h", 0, 0.3506, 0.5], ["S", "4i", 0.498, 0, 0.72], ["S", "8j", 0.0005, 0.1652, 0.3007]], "relaxed_in": "r²SCAN", "starting_structure": "a calculated one from the Alexandria database"}, "values": {"band_gap_eV": 1.15, "gap_type": "direct", "least_direct_gap_eV": 1.15}, "ground_state": {"method": "r²SCAN", "program": "dft", "energy_above_hull_meV_per_atom": 39, "band_gap_eV": 0.26, "magnetic_order": "antiferromagnetic"}, "notes_on_the_results": {"notes": ["The remaining notes are on the crystal's structure and ground state.", "The crystal's relaxation moved far from the starting structure.", "Calculated moments can open a gap as narrow as this crystal's in one that is really a metal, as r²SCAN's do in TaSe₂, though a real gap may also be wider."]}, "run_times": {"this_property": ["HSE06 single point with band energies (22 atoms, 18 k-points, bands at 5 k-points, spin-polarised): 85 s on 16 vCPUs (AMD EPYC)."]}}